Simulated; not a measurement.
{"formula": "C11H14N2OS", "space_group": "P-1", "property": "effective masses", "method": {"name": "r²SCAN+rVV10 without spin–orbit coupling or phonons, as the bare bands' conductivity masses, averaged over each edge's carriers at 300 K", "program": "The DFT code and BoltzTraP2 26.3.1"}, "notes": ["A carrier's mass is the harmonic mean over directions.", "The distance to the next band is the least at one k-point, among the states within 0.1 eV of the edge.", "A density-of-states mass gives the effective density of states at 300 K, and can lie under the conductivity mass where a band isn't parabolic.", "Coordinates of k are in the reciprocal axes of the conventional cell.", "The remaining notes are on the crystal's structure and ground state.", "In a crystal of molecules, the gap in r²SCAN+rVV10 was typically 35 to 45% narrower than by G₀W₀ in our tests."], "structure": {"cell": {"a": 4.785, "b": 10.758, "c": 10.97, "alpha": 106.51, "beta": 100.29, "gamma": 93.13}, "sites": [["C", "2i", 0.0068, 0.0057, 0.2483], ["C", "2i", 0.0527, 0.7412, 0.6171], ["C", "2i", 0.1001, 0.2338, 0.2835], ["C", "2i", 0.1461, 0.9704, 0.6527], ["C", "2i", 0.1352, 0.1069, 0.2139], ["C", "2i", 0.1496, 0.3926, 0.1652], ["C", "2i", 0.1794, 0.8432, 0.5839], ["C", "2i", 0.3059, 0.0807, 0.1096], ["C", "2i", 0.3484, 0.8174, 0.4784], ["C", "2i", 0.3143, 0.32, 0.7835], ["C", "2i", 0.4388, 0.4352, 0.7522], ["H", "2i", 0.0301, 0.9059, 0.1955], ["H", "2i", 0.0677, 0.6407, 0.5645], ["H", "2i", 0.1372, 0.2693, 0.7049], ["H", "2i", 0.2407, 0.0511, 0.6273], ["H", "2i", 0.2073, 0.1148, 0.0289], ["H", "2i", 0.2331, 0.5412, 0.0906], ["H", "2i", 0.2364, 0.352, 0.8742], ["H", "2i", 0.2882, 0.8754, 0.4125], ["H", "2i", 0.3158, 0.7143, 0.4229], ["H", "2i", 0.3212, 0.9766, 0.0719], ["H", "2i", 0.4231, 0.393, 0.3248], ["H", "2i", 0.4746, 0.2539, 0.7968], ["H", "2i", 0.4228, 0.1568, 0.4811], ["H", "2i", 0.5215, 0.1321, 0.1452], ["O", "2i", 0.3265, 0.4708, 0.6602], ["N", "2i", 0.2412, 0.3432, 0.2611], ["N", "2i", 0.3088, 0.5036, 0.1649], ["S", "2i", 0.1436, 0.6698, 0.9519]], "relaxed_in": "r²SCAN+rVV10", "starting_structure": "a measured one from the Crystallography Open Database"}, "values": {"electron_mass_mₑ": 15, "electron_masses_by_direction_mₑ": {"at 19° from c": 9.7, "at 11° from a": 14, "at 11° from the normal to the ac plane": 38}, "electron_density_of_states_mass_mₑ": 10, "effective_density_of_conduction_states_at_300_K_per_cm3": 8.5e+20, "conduction_bottom_at": "zone-boundary point k = (0.5, 0, 0)", "distance_to_the_next_conduction_band_eV": 0.04, "hole_mass_mₑ": 8.5, "hole_masses_by_direction_mₑ": {"at 6° from a": 4.6, "at 18° from [101]": 9.7, "at 16° from the normal to the ac plane": 30}, "hole_density_of_states_mass_mₑ": 7.1, "effective_density_of_valence_states_at_300_K_per_cm3": 4.8e+20, "valence_top_at": "zone-boundary point k = (0.5, 0.5, −0.5)", "distance_to_the_next_valence_band_eV": 0.01}, "ground_state": {"method": "r²SCAN+rVV10", "program": "dft", "energy_above_hull_meV_per_atom": 131, "magnetic_order": "none"}, "notes_on_the_results": {"notes": ["The remaining notes are on the crystal's structure and ground state.", "Its volume ends 8% smaller than in the measured structure from which it began. The calculation leaves out thermal and zero-point expansion."], "on_the_method": {"known_error": "We have no test on crystals of molecules or on bands as narrow as its electrons' and holes', whose masses depend strongly on the functional, and whose real carriers often hop as small polarons."}}, "run_times": {"this_property": ["r²SCAN+rVV10 single point with band energies, 5 runs (58 atoms, 20 k-points): from 9 s (bands at 1 k-point) to 64 s (bands at 320 k-points) on 16 vCPUs (Intel Xeon), summing to 3.6 min.", "BoltzTraP2, band interpolation and Boltzmann transport (58 atoms, 8 bands, 328 irreducible k-points): 3 s on 4 vCPUs (Intel Xeon).", "Together these used 59 vCPU-minutes."]}}